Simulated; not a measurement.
{"formula": "TlBiTe2", "space_group": "R-3m", "property": "point defect", "of": {"defect": "Te on Bi's site"}, "method": {"name": "r²SCAN+rVV10 supercell at one k-point, searched from several starting structures in PBEsol, corrected for its size, and set against HSE06's band edges", "program": "VASP 6.6.1, with our DFT code for the band edges and the permittivity, and pydefect 0.10.1 for the correction"}, "notes": ["Charges from +1 to −1 were calculated, in a supercell of 48 atoms whose images lie 12.2 Å apart. There, at one mean-value k-point, away from Γ, VASP relaxed eleven defect structures with PBEsol, and then, with r²SCAN+rVV10, the best at each charge that the defect held. A relaxation stops, often at its first step in the second functional, once it is predicted to gain under 4 meV more in the first or 8 meV in the second, and that gain is counted. One that runs out of steps may have up to 50 meV left. The size correction (after Kumagai and Oba) uses a static permittivity of 65 to 114 by axis.", "The remaining notes are on the crystal's structure and ground state.", "Without spin–orbit coupling, the gap in r²SCAN+rVV10 of a compound of Pb, Bi or Po can be far wider than the real one, as it is in PbTe and Bi₂Te₃.", "With spin–orbit coupling a gap in r²SCAN+rVV10 is usually too narrow, so it needn't be nearer the real one than the gap without."], "caution": "Some of these results are doubtful; see the notes after them.", "values": {"host_band_gap_eV": 0.67, "stable_charges": [1, -1], "further_charges_may_be_stable": true, "transition_levels": [{"charges": "+1/-1", "above_valence_band_eV": 0.56, "below_conduction_band_eV": 0.1}], "formation_energy_with_fermi_level_at_valence_band_top_eV": {"+1": 0.05, "0": 0.65, "-1": 1.18}, "formation_energy_with_fermi_level_in_mid_gap_eV": 0.39, "growth_for_these_energies": {"favours_the_defect": "most", "chemical_potentials_from_elements_at_0_K_eV": {"Te": 0.0, "Bi": -0.83}, "in_equilibrium_with": ["elemental Te", "solid Tl₉BiTe₆ from the Materials Project"]}, "opposite_growth": {"chemical_potentials_from_elements_at_0_K_eV": {"Te": -0.56, "Bi": 0.0}, "in_equilibrium_with": ["elemental Bi", "solid Tl₉BiTe₆ from the Materials Project"], "adds_to_formation_energy_eV": 1.39}}, "structure": {"cell": {"a": 4.522, "c": 23.504}, "sites": [["Tl", "3a", 0, 0, 0], ["Bi", "3b", 0, 0, 0.5], ["Te", "6c", 0, 0, 0.242]], "relaxed_in": "r²SCAN+rVV10", "starting_structure": "a calculated one from the Materials Project"}, "ground_state": {"method": "r²SCAN+rVV10", "program": "our DFT code", "energy_above_hull_meV_per_atom": 0, "magnetic_order": "none"}, "notes_on_the_results": {"notes": ["Aligned by the mean electrostatic potential, HSE06's valence-band top lies 0.10 eV below r²SCAN+rVV10's, and its conduction-band bottom 0.02 eV above r²SCAN+rVV10's, whose gap is 0.55 eV with the supercell's settings. Spin–orbit coupling is left out, and may narrow that gap by up to about 1 eV. Unless it is said below, a deep level stays put while those edges move, so its depth changes by that edge's shift.", "The level (+1/−1) takes more than one electron at once, but there the charge 0 lies 0.03 eV higher, so near that a negative U isn't shown.", "At a charge of +1, it has 6 Te at 3.04 to 3.09 Å, where Bi had 6 Te at 3.15 Å. At a charge of −1, it has 6 Te at 2.98 to 3.63 Å, where Bi had 6 Te at 3.15 Å.", "The level (+1/−1) lies so near the conduction-band bottom that the charge −1 may not be stable. Only the nearest neighbours are listed, so longer bonds may be left out."], "on_the_method": {"known_error": "This sort of defect wasn't checked systematically, but donors' levels deeper than 0.1 eV were 0.4 eV from measured ones on average, and anion vacancies' 0.6 eV; formation energies were 0.5 eV off for Schottky and Frenkel pairs, nearly all in halides, and a like calculation of neutral oxygen vacancies was 0.8 eV off."}}, "run_times": {"this_property": ["Our DFT code, r²SCAN single point, 2 runs (4 atoms): 7 s (64 k-points) and 10 s (256 k-points) on 4 vCPUs (AMD EPYC).", "Our DFT code, r²SCAN single point with band energies, 3 runs (4 atoms, 196 k-points): from 5 s (bands at 11 k-points) to 15 s (bands at 98 k-points) on 4 vCPUs (AMD EPYC), summing to 27 s.", "Our DFT code, HSE06 single point with band energies (4 atoms, 108 k-points, bands at 2 k-points): 33 s on 16 vCPUs (AMD EPYC).", "Our DFT code, r²SCAN single point with band energies (4 atoms, 196 k-points, bands at 4 k-points): 8 s on 4 vCPUs (Intel Xeon 6975P-C).", "Our DFT code, r²SCAN DFPT Γ-point phonons, permittivity and Born charges with their ground state (4 atoms, 256 k-points, further k-points of its own for the field's response): 3.3 min on 4 vCPUs (Intel Xeon Platinum 8175M).", "pydefect, finite-size charge corrections, 10 runs: 2 to 4 s each on 4 vCPUs, summing to 27 s.", "Its runs, timed or not, include those on the perfect crystal, and any on an element, but not those behind its hull of competing phases."]}}